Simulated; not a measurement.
{"formula": "CdI2", "space_group": "P-3m1", "property": "orbital make-up of the electronic states", "method": {"name": "r²SCAN+rVV10, with Löwdin's projections of the states", "program": "our DFT code", "known_error": "In our tests on 61 crystals, our DFT code and VASP agreed within 0.05 eV on a centre and 1 point on a share nine times in ten, but another choice of orbitals often changes a share by 10 to 60% of itself, and typically moves a centre by 0.1 eV, or by 0.3 for an early metal's d and 0.7 for a metal's p."}, "notes": ["Our DFT code projects the states on free atoms' orbitals, made orthogonal by Löwdin's method, and our own script averages over energy, so counts and shares are approximate.", "A shell's centre is the mean energy of the middle 80% of its filled states, over all its element's atoms, and its marks are the means around their 10% and 90% points. Its count includes its share of the bonds, so a formally empty shell has one too.", "In our tests against measurement (in arXiv:1505.05245 and arXiv:2007.11150), r²SCAN put the d states of Zn and Cd 1.6 to 3.2 eV too high.", "Energies are from the valence-band top, and states are counted down to −17 eV. A shell may have gaps between its marks, so its centre is a mean and needn't be a level. Weight in a distant band can pull a mark far out, and the centre too.", "The shares of the highest filled and the lowest empty state are means over any states that are degenerate with them. Those within 0.3 eV can differ, since a flatter band nearby can outweigh that state.", "These states are calculated without spin–orbit coupling, which would split I 5p.", "The remaining notes are on the crystal's structure and ground state.", "The gap of a halide in r²SCAN+rVV10 is typically 25 to 35% too narrow, by our tests.", "With spin–orbit coupling a gap in r²SCAN+rVV10 is usually too narrow, so it needn't be nearer the real one than the gap without."], "caution": "Some of these results are doubtful; see the notes after them.", "structure": {"cell": {"a": 4.247, "c": 20.691}, "sites": [["Cd", "1a", 0, 0, 0], ["Cd", "2d", "1/3", "2/3", 0.3331], ["I", "2c", 0, 0, 0.25], ["I", "2d", "1/3", "2/3", 0.5838], ["I", "2d", "1/3", "2/3", 0.9169]], "relaxed_in": "r²SCAN+rVV10", "starting_structure": "a calculated one from the Materials Project"}, "values": {"filled_shells": {"Cd 4d": {"electrons_per_atom": 10.0, "centre_eV": -7.71, "lower_mark_eV": -7.8, "upper_mark_eV": -7.6}, "I 5p": {"electrons_per_atom": 5.5, "centre_eV": -1.47, "lower_mark_eV": -3.4, "upper_mark_eV": -0.3}}, "shares_within_0.3_eV_of_the_valence_band_top_percent": {"I 5p": 97, "Cd 4d": 2, "the rest": 1}, "shares_within_0.3_eV_of_the_conduction_band_bottom_percent": {"I 5p": 32, "the rest": 68}, "shares_of_the_highest_filled_state_percent": {"I 5p": 97, "Cd 4d": 2}, "shares_of_the_lowest_empty_state_percent": {"I 5p": 31, "the rest": 69}}, "ground_state": {"method": "r²SCAN+rVV10", "program": "our DFT code", "energy_above_hull_meV_per_atom": 0, "magnetic_order": "none"}, "notes_on_the_results": {"notes": ["The rest of the states lies in shells that aren't named, such as most elements' outer s, or in no orbital, as between the atoms. At the conduction-band bottom it is so large that the named shells are a poor description. Most metals' empty p shells aren't projected on, so their neighbours' counts and shares take in part of that weight."]}, "run_times": {"this_property": ["Our DFT code, r²SCAN+rVV10 single point with density of states (9 atoms, 147 k-points, 675-point k-mesh for the density of states): 18 s on 16 vCPUs (AMD EPYC)."]}}